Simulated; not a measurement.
{"formula": "Ce8TiS17", "space_group": "C2/m", "property": "altermagnetism and spin splitting", "method": {"name": "r²SCAN", "program": "dft", "known_error": "Its classing of a given order agreed with a second analysis for all 137 antiferromagnets in our tests, and r²SCAN overstated the largest splitting by 40% in the one metal that we set against photoemission (Yang et al., arXiv:2405.12575)."}, "notes": ["These values belong to the calculated collinear order, which may well not be the real one, and another order would have others.", "The remaining notes are on the crystal's structure and ground state.", "r²SCAN leaves the 4f electron of trivalent Ce at the Fermi level, which can make an insulator a metal. A partly filled 4f shell has several states in r²SCAN, and a calculation can end in one that is up to 0.1 eV per atom above the lowest.", "Beside the open 4f shell of trivalent Ce, Eu or Yb, the gap in r²SCAN usually opens at the 4f levels, and was 4 to 8 times too narrow in our tests on five oxides.", "r²SCAN can choose the wrong magnetic order, or give one to a crystal that really has none."], "caution": "The crystal's structure or ground state is in some doubt; see the notes after the results.", "values": {"is_altermagnet": true, "largest_spin_moment_within_a_sphere_μB": 0.59, "wave_type": "d", "mean_splitting_in_the_top_1_eV_of_filled_states_eV": 0.005, "mean_splitting_in_the_bottom_1_eV_of_empty_states_eV": 0.005, "largest_splitting_in_those_filled_states_eV": 0.021, "is_clearly_below_other_sorts_of_order": false, "best_other_order_less_best_altermagnet_meV_per_magnetic_atom": -0.6}, "structure": {"cell": {"a": 13.394, "b": 8.578, "c": 10.578, "beta": 100.67}, "sites": [["Ce", "4i", 0.2067, 0, 0.4583], ["Ce", "4i", 0.3167, 0, 0.9776], ["Ce", "8j", 0.0584, 0.2464, 0.7037], ["Ti", "2a", 0, 0, 0], ["S", "2c", 0, 0, 0.5], ["S", "4i", 0.0596, 0, 0.2256], ["S", "4i", 0.2074, 0, 0.7206], ["S", "4i", 0.3021, 0, 0.2459], ["S", "4i", 0.4803, 0, 0.8305], ["S", "8j", 0.1274, 0.3022, 0.4669], ["S", "8j", 0.1288, 0.1897, 0.9714]], "relaxed_in": "r²SCAN", "starting_structure": "a guess, made by putting other elements into another crystal's structure, and relaxing or resizing it with learned potentials"}, "ground_state": {"method": "r²SCAN", "program": "dft", "energy_above_hull_meV_per_atom": 13, "magnetic_order": "antiferromagnetic"}, "notes_on_the_results": {"notes": ["In the calculated order, spins are parallel out to 4.10 Å, and opposed in all of the Ce3–Ce3 pairs at 4.30 Å and in all of the Ce2–Ce3 pairs at 4.60 Å. An element's sites are numbered as they come in the structure. The real crystal's pattern can be another.", "It is an altermagnet, of d-wave type. No translation or inversion takes one spin's atoms to the other's, but a twofold rotation does. So the two spins' bands are split, with a sign that changes across two surfaces through Γ. Of the orders that were searched, the best that isn't an altermagnet lies within 1 meV per magnetic atom of it, which is too close to rank. That compares the best order of each sort on the structure and k-points of the search's rougher runs, and so leaves out what each gains by relaxing. An order that alternates from cell to cell is no altermagnet. For each of the 5 distinct ways to double the cell, the one that is most like this order was also run, with no atom moved from this order's own relaxed structure. The lowest of those, which alternates across the (100) planes, lies within 1 meV per magnetic atom of it, which is too close to rank. The energy that is given for the best other order counts the lowest of the doubled cells too.", "The splittings leave out spin–orbit coupling, and are between each band and the same band of the other spin at its k-point. A mean splitting is over a mesh of 251 k-points that is skewed to keep off the planes where symmetry allows no splitting. The largest splitting found in the top 1 eV of the filled states is 0.021 eV, between −0.96 and −0.94 eV from the valence top, at the zone-boundary point k = (0.5, 0.5, −0.5). Bands are paired in order of energy, which understates a splitting where they cross. Here k is in the reciprocal axes of the conventional cell.", "The remaining notes are on the crystal's structure and ground state.", "In its magnetic order, a distortion shifts atoms by up to 0.03 Å, which is averaged out in the structure that is given."]}, "run_times": {"this_property": ["r²SCAN single point with band energies (26 atoms, 72 k-points, bands at 125 k-points, spin-polarised): 5.3 min on 16 vCPUs (Intel Xeon).", "r²SCAN single point, 6 runs (spin-polarised): from 2.8 min (26 atoms, 4×4×4 k-mesh) to 9.7 min (52 atoms, 32 k-points) on 16 vCPUs (Intel Xeon), summing to 32 min.", "Together these used 10 vCPU-hours."]}}